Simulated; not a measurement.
{"formula": "MgCr2Te4", "space_group": "Fd-3m", "property": "orbital make-up of the electronic states", "method": {"name": "r²SCAN+rVV10, with Löwdin's projections of the states", "program": "our DFT code", "known_error": "In our tests on 61 crystals, our DFT code and VASP agreed within 0.05 eV on a centre and 1 point on a share nine times in ten, but another choice of orbitals often changes a share by 10 to 60% of itself, and typically moves a centre by 0.1 eV, or by 0.3 for an early metal's d and 0.7 for a metal's p."}, "notes": ["Our DFT code projects the states on free atoms' orbitals, made orthogonal by Löwdin's method, and our own script averages over energy, so counts and shares are approximate.", "A shell's centre is the mean energy of the middle 80% of its filled states, over all its element's atoms, and its marks are the means around their 10% and 90% points. Its count includes its share of the bonds, so a formally empty shell has one too.", "Energies are from the valence-band top, and states are counted down to −17 eV. A shell may have gaps between its marks, so its centre is a mean and needn't be a level. Weight in a distant band can pull a mark far out, and the centre too.", "The shares of the highest filled and the lowest empty state are means over any states that are degenerate with them. Those within 0.3 eV can differ, since a flatter band nearby can outweigh that state.", "The rest of the states lies in shells that aren't named, such as most elements' outer s, or in no orbital, as between the atoms. Most metals' empty p shells aren't projected on, so their neighbours' counts and shares take in part of that weight.", "These states are calculated without spin–orbit coupling, which would split Te 5p, and could mix or swap the make-up of the band edges.", "The remaining notes are on the crystal's structure and ground state.", "Without a U, the gap in r²SCAN+rVV10 of a compound with moments on an open d shell can be several times too narrow.", "With spin–orbit coupling a gap in r²SCAN+rVV10 is usually too narrow, so it needn't be nearer the real one than the gap without.", "r²SCAN+rVV10 can choose the wrong magnetic order, or give one to a crystal that really has none."], "values": {"filled_shells": {"Cr 3d": {"electrons_per_atom": 4.8, "centre_eV": -2.29, "lower_mark_eV": -4.1, "upper_mark_eV": -1.4}, "Te 5s": {"electrons_per_atom": 1.8, "centre_eV": -11.16, "lower_mark_eV": -12.0, "upper_mark_eV": -9.6}, "Te 5p": {"electrons_per_atom": 4.7, "centre_eV": -2.76, "lower_mark_eV": -4.6, "upper_mark_eV": -1.0}}, "shares_within_0.3_eV_of_the_valence_band_top_percent": {"Te 5p": 91, "Cr 3d": 5, "the rest": 4}, "shares_within_0.3_eV_of_the_conduction_band_bottom_percent": {"Cr 3d": 51, "Te 5p": 33, "Te 5s": 6, "the rest": 10}, "shares_of_the_highest_filled_state_percent": {"Te 5p": 96, "Te 5s": 1, "the rest": 3}, "shares_of_the_lowest_empty_state_percent": {"Cr 3d": 53, "Te 5p": 32, "Te 5s": 5, "the rest": 10}, "other_spins_edge_below_the_valence_band_top_eV": 0.16, "other_spins_edge_above_the_conduction_band_bottom_eV": 0.57, "top_and_bottom_have_opposite_spins": false}, "structure": {"origin_choice": 2, "cell": {"a": 11.572}, "sites": [["Mg", "8a", 0.125, 0.125, 0.125], ["Cr", "16d", 0.5, 0.5, 0.5], ["Te", "32e", 0.2626, 0.2626, 0.2626]], "relaxed_in": "r²SCAN+rVV10", "starting_structure": "a calculated one, made by putting other elements into a structure from the Materials Project or the Crystallography Open Database and relaxing it with the learned potential PET-OMat"}, "ground_state": {"method": "r²SCAN+rVV10", "program": "our DFT code", "energy_above_hull_meV_per_atom": 16, "magnetic_order": "ferromagnetic"}, "run_times": {"this_property": ["Our DFT code, r²SCAN+rVV10 single point with density of states (14 atoms, 5×5×5 k-mesh, 9×9×9 k-mesh for the density of states, spin-polarised): 40 s on 16 vCPUs (AMD EPYC)."]}}